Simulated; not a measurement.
{"formula": "NaCuF2", "space_group": "R-3m", "property": "electric field gradients and quadrupole couplings", "method": {"name": "r²SCAN", "program": "dft", "known_error": "In our tests on 74 crystals, 83 quadrupole couplings of various elements lay typically 10% from the measured ones, and within 25% four times in five, though small ones can be far off."}, "notes": ["The gradients are for atoms at rest. Vzz is the tensor's principal value of largest size. A coupling is the size of eQVzz/h, for the isotope's tabulated quadrupole moment Q (Stone, IAEA, INDC(NDS)-0833, 2021).", "The remaining notes are on the crystal's structure and ground state.", "r²SCAN puts Cu's and Ag's filled d levels too high, so such a compound's gap is typically 1 to 2 eV too narrow, and can close."], "structure": {"cell": {"a": 3.249, "c": 18.208}, "sites": [["Na", "3a", 0, 0, 0], ["Cu", "3b", 0, 0, 0.5], ["F", "6c", 0, 0, 0.4007]], "relaxed_in": "r²SCAN", "starting_structure": "a calculated one from the Alexandria database"}, "values": {"sites": {"Na": {"Vzz_1e21_V_per_m2": -0.039, "asymmetry": 0.0, "isotope": "23Na", "quadrupole_coupling_size_MHz": 0.098, "highest_NQR_line_MHz": 0.049}, "Cu": {"Vzz_1e21_V_per_m2": -5.28, "asymmetry": 0.0, "Vzz_axis": "along c (towards a neighbouring F)", "isotope": "63Cu", "quadrupole_coupling_size_MHz": 28.1, "highest_NQR_line_MHz": 14.0}, "F": {"Vzz_1e21_V_per_m2": 9.49, "asymmetry": 0.0}}}, "ground_state": {"method": "r²SCAN", "program": "dft", "energy_above_hull_meV_per_atom": 100, "magnetic_order": "none"}, "notes_on_the_results": {"notes": ["By Löwdin's projections, Cu's d orbitals hold 9.65 electrons, and dxy + dx²−y² − (dxz + dyz)/2 − dz² is +0.33, with z along the axis of Vzz. These counts move charge from anions to cations, so they compare only between sites with like neighbours, and to about 0.03 electron. A positive imbalance makes Vzz more positive, but uneven p orbitals, which aren't counted, often outweigh it."]}, "run_times": {"this_property": ["r²SCAN single point with electric field gradients (4 atoms, 722 k-points): 7 s on 4 vCPUs (Intel Xeon).", "r²SCAN single point (4 atoms, 722 k-points): 4 s on 4 vCPUs (Intel Xeon).", "Together these used 44 vCPU-seconds."]}}